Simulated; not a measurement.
{"formula": "CuGeO3", "space_group": "R-3", "property": "vacancy", "of": {"defect": "Cu vacancy", "charge": 0}, "method": {"name": "r²SCAN supercell, relaxed in a fixed cell", "program": "dft", "known_error": "In 25 pure metals the vacancy's energy was 0.3 eV from the measured one on average and up to 1.1 eV off, and five vacancies other than O's in compounds with a gap were 0.2 to 1.1 eV too low; no alloy or metallic compound was checked, and of magnetic compounds only two oxides, whose O vacancies were 0.3 and 0.9 eV too high."}, "notes": ["It is in an antiferromagnetic supercell of 60 atoms that repeats every 10.1 Å.", "In the compound the chemical potential of Cu is at most its element's, and wherever it is lower, the vacancy costs less by as much.", "Only the neutral defect was calculated, though in a crystal with a gap a charged one may cost less.", "The remaining notes are on the crystal's structure and ground state.", "r²SCAN can choose the wrong magnetic order, or give one to a crystal that really has none."], "caution": "Some of these results are doubtful; see the notes after them.", "values": {"formation_energy_with_its_atom_put_in_its_element_eV": 3.73, "the_same_with_no_atom_moved_eV": 4.48, "element_as": "fcc Cu (space group Fm-3m)", "change_of_net_moment_muB": 1.0}, "structure": {"cell": {"a": 14.896, "c": 7.981}, "sites": [["Cu", "18f", 0.0098, 0.4101, 0.4479], ["Ge", "18f", 0.0412, 0.8207, 0.5356], ["O", "18f", 0.0104, 0.7073, 0.4226], ["O", "18f", 0.0469, 0.5474, 0.3734], ["O", "18f", 0.0732, 0.1826, 0.4002]], "relaxed_in": "r²SCAN", "starting_structure": "a calculated one from the Materials Cloud three-dimensional crystals database, as copied in the data set Massive Atomic Diversity"}, "ground_state": {"method": "r²SCAN", "program": "dft", "energy_above_hull_meV_per_atom": 53, "magnetic_order": "antiferromagnetic"}, "notes_on_the_results": {"notes": ["Relaxing moves the nearest atoms: 4 O by 0.01 to 0.26 Å outwards.", "The crystal's gap in r²SCAN is 1.76 eV, and the vacancy leaves 1.0 electrons in it, about 0.3 eV above the valence band, and 4.0 empty states in it, about 0.7 eV above the valence band. Further empty levels lie down to about 0.3 eV under the conduction band.", "Many real oxides, nitrides and halides trap a hole on one or two anions beside a cation's vacancy, and a functional without exact exchange tends to spread it. So such a vacancy's empty levels may lie much deeper in the gap, and nothing here shows that it is a shallow acceptor.", "A learned potential (PET-OMat) gave DFT its first guess. It also pushed the atoms around this vacancy to look for other minima, and the lowest that it reached in that way led DFT to the same energy as another starting structure. Four further starting structures for DFT had a new bond between two of the vacancy's anions. Those gave no clearly lower form.", "The remaining notes are on the crystal's structure and ground state.", "Another structure of this formula, a measured one (COD 1539510) in space group Pmma, lies 17 meV per atom below the crystal.", "Without a U, the gap in r²SCAN of a compound with moments on an open d shell can be several times too narrow."]}, "run_times": {"this_property": ["The learned potential PET-OMat, relaxations of a supercell with a vacancy (59 atoms, 1 defect position): 2.6 min on 16 vCPUs (AMD EPYC).", "r²SCAN relaxation in a fixed cell, 7 runs (2×2×2 k-mesh, spin-polarised): from 1.9 min (59 atoms, 10 steps) to 3.8 min (59 atoms, 13 steps) on 16 vCPUs (AMD EPYC), summing to 20 min.", "r²SCAN single point, 11 runs (spin-polarised): from 23 s (60 atoms, 3×3×3 k-mesh) to 2.1 min (59 atoms, 3×3×3 k-mesh) on 16 vCPUs (AMD EPYC), summing to 9.8 min.", "Together these used 8.6 vCPU-hours.", "Its runs, timed or not, include those on the perfect crystal, but not any shared ones behind its element's energy."]}}